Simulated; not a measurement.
{"formula": "Nb4V2C3As3", "space_group": "C2/c", "property": "magnetic ground state among collinear orders", "method": {"name": "r²SCAN", "program": "dft", "known_error": "On metals of V to Ni other than oxides and halides in our tests, it told rightly whether a magnet has a net moment or is an antiferromagnet in 82 of 96, made strong magnets' net moments 14% too large on average, and gave moments to 13 of 22 that have no magnetic order. Its competing phases and elements may have used any of our builds. Put on one zero, their energies agreed within 0.13 meV per atom in nine of ten, but about one magnetic run in fifty ended in another state."}, "notes": ["The moments are spins alone, and a site's is that within a sphere whose radius is about 0.4 of its atom's shortest bond.", "A label such as Nb1 counts that element's sites, in the structure's order.", "Plain r²SCAN's moments in the antiferromagnetic metals that we tested were about right where the measured ones are large, but 1 to 2 μB too high where those are about 2 μB or less. Plain r²SCAN also gives moments, small or large, to many metals that have no magnetic order."], "caution": "Some of these results are doubtful; see the notes after them.", "structure": {"cell": {"a": 9.789, "b": 5.639, "c": 12.228, "beta": 105.44}, "sites": [["Nb", "8f", 0.1157, 0.0842, 0.0971], ["Nb", "8f", 0.218, 0.0827, 0.4029], ["V", "8f", 0.054, 0.4166, 0.9132], ["C", "4c", 0.25, 0.25, 0], ["C", "8f", 0.0813, 0.257, 0.5], ["As", "4e", 0, 0.8924, 0.25], ["As", "8f", 0.1545, 0.4291, 0.2499]], "relaxed_in": "r²SCAN", "starting_structure": "a calculated one from the Open Quantum Materials Database"}, "values": {"magnetic_order": "antiferromagnetic", "kind_of_order_is_decided_in_this_method": true, "net_moment_μB_per_formula_unit": 0.0, "site_moments_μB": {"Nb1": [0.04, -0.04], "V": [0.62, -0.62]}, "list_of_orders": [{"order": "the ground state's order (spins opposed in none of the V–V pairs at 2.76 Å and all at 4.29 Å)", "energy_meV_per_magnetic_atom": -11.7}, {"order": "spins opposed in none of the V–V pairs at 2.76 Å and half at 4.29 Å", "energy_meV_per_magnetic_atom": -8.3}, {"order": "spins opposed in all of the V–V pairs at 2.76 Å and all at 4.29 Å", "energy_meV_per_magnetic_atom": -6.2}, {"order": "spins opposed in all of the V–V pairs at 2.76 Å and half at 4.29 Å", "energy_meV_per_magnetic_atom": -6.1}, {"order": "parallel spins (0.5 μB on V)", "energy_meV_per_magnetic_atom": 0}]}, "ground_state": {"method": "r²SCAN", "program": "dft", "energy_above_hull_meV_per_atom": 40}, "notes_on_the_results": {"notes": ["By their coarse meshes of k-points, the list's energies can be several meV off.", "Spins are parallel out to 3.85 Å, and opposed in all of the V–V pairs at 4.29 Å and in half at 5.38 Å. The spins form (102) layers 1.2 Å apart, two up and two down.", "This is the lowest state found from 12 collinear starts. The list's distances and energies, per V, are from rougher runs with fewer k-points, on the structure relaxed from parallel spins. With the two compared states relaxed and with the full k-points, this state lies 11.8 meV per V below parallel spins. The list leaves out further states, from −4.0 up."]}}